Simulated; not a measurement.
{"series": "Crystals of Zr with 4 ligands bound by 2 N", "what_changes": "the ligands, or the crystal's form", "about": "These values are gathered from the members' own records, and the series may have further members that aren't given here. A pair of members is compared in the methods that have both. The methods disagree on it if two put it in opposite orders, each by more than any stated margin, and it's otherwise too close to tell if one is within that margin. Signs are counted likewise. A percentage is null where the mean size is within the margin. Agreement between methods doesn't show that they're right.", "quantities": [{"quantity": "the static energy of sublimation, in kJ/mol", "methods_and_checks": ["Plane-wave PAW DFT in VASP 6.6.1, at 520 eV, without spin–orbit coupling. rev-vdW-DF2 relaxed the crystal, with its cell and in its starting symmetry unless a mode at Γ proved clearly unstable, and the free molecule. r²SCAN-D4, r²SCAN+rVV10 and, in all but the dearest crystals, PBE0-D4 are single points on those structures. The compound is taken to stay this crystal and to evaporate whole: melting, other crystal forms, the loss of a ligand and decomposition weren't calculated, so a value doesn't show that it can be sublimed. In a check against measurements, rev-vdW-DF2 met our marks for enthalpies and temperatures, but missed our mark for changes between like compounds. They're mostly halides, carbonyls, cyclopentadienyls and β-diketonates, with no amide or alkoxide. Some vibrations, single points and gases' shapes were redone after its first scores. On 69 measured crystals the enthalpy's mean error was 13% in rev-vdW-DF2, 13% in r²SCAN-D4, 19% in r²SCAN+rVV10 and 11% in PBE0-D4, with biases of +8%, +3%, +17% and +3%. Part of that is the measurements', as two of one compound differ by 13% on average, in the 39 that have several. In rev-vdW-DF2 the change between 92 like pairs was off by 14 kJ/mol (81% of its mean size), with the right sign in 40 of the 53 changes of 10 kJ/mol or more. On 29, the kelvins at which a measured pressure is reached were off by 8%, 12%, 8% and 12%, in that order of methods, and the pressures by a mean 1.0, 1.6, 1.0 and 1.7 powers of ten. For the 16 metal-organics, hypothetical packings included, log10 of the calculated pressure over the measured one averaged +1.2, +1.9, +0.1 and +2.4, and 9 M(acac)3's entropies of sublimation were 12 to 20% too high, which r²SCAN+rVV10's high enthalpies offset. Hypothetical packings were off by 24% in 25 enthalpies and 15% in 6 temperatures, in rev-vdW-DF2. The worst temperature, ZrBr4's, was off by -44%."], "members": [{"member": "Zr(C5H9N2)4 (C5H9N2 is CC(=N)C=C(C)[NH-]) in P2_1/c, COD 4312380", "rev-vdW-DF2": 168.2, "r²SCAN-D4": 155.1, "r²SCAN+rVV10": 179.6, "PBE0-D4": 143.7}, {"member": "Zr(C9H15N2Si)4 (C9H15N2Si is Cc1cc[n-]c(=N[Si](C)(C)C)c1) in P-1, COD 8102036", "rev-vdW-DF2": 182.4, "r²SCAN-D4": 161.8, "r²SCAN+rVV10": 187.6, "PBE0-D4": 158.7}], "agreement": {"margin": 2.0, "all methods": {"on_each_member's_sign": {"agree": 2, "disagree": 0}, "on_each_pair's_order": {"agree": 1, "disagree": 0}}, "r²SCAN-D4 against rev-vdW-DF2": {"on_each_member's_sign": {"agree": 2, "disagree": 0}, "on_each_pair's_order": {"agree": 1, "disagree": 0}, "mean_difference": -16.8, "mean_absolute_difference_as_percent_of_the_mean_size": 9.6, "mean_absolute_difference_in_changes_between_members_as_percent_of_their_mean_size": 52.8}, "r²SCAN+rVV10 against rev-vdW-DF2": {"on_each_member's_sign": {"agree": 2, "disagree": 0}, "on_each_pair's_order": {"agree": 1, "disagree": 0}, "mean_difference": 8.3, "mean_absolute_difference_as_percent_of_the_mean_size": 4.7, "mean_absolute_difference_in_changes_between_members_as_percent_of_their_mean_size": 43.7}, "PBE0-D4 against rev-vdW-DF2": {"on_each_member's_sign": {"agree": 2, "disagree": 0}, "on_each_pair's_order": {"agree": 1, "disagree": 0}, "mean_difference": -24.1, "mean_absolute_difference_as_percent_of_the_mean_size": 13.7, "mean_absolute_difference_in_changes_between_members_as_percent_of_their_mean_size": 5.6}}}]}